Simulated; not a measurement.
{"formula": "K3HgBr5", "space_group": "I4/mcm", "property": "orbital make-up of the electronic states", "method": {"name": "r²SCAN+rVV10, with Löwdin's projections of the states", "program": "our DFT code", "known_error": "In our tests on 61 crystals, our DFT code and VASP agreed within 0.05 eV on a centre and 1 point on a share nine times in ten, but another choice of orbitals often changes a share by 10 to 60% of itself, and typically moves a centre by 0.1 eV, or by 0.3 for an early metal's d and 0.7 for a metal's p."}, "notes": ["Our DFT code projects the states on free atoms' orbitals, made orthogonal by Löwdin's method, and our own script averages over energy, so counts and shares are approximate.", "A shell's centre is the mean energy of the middle 80% of its filled states, over all its element's atoms, and its marks are the means around their 10% and 90% points. Its count includes its share of the bonds, so a formally empty shell has one too.", "Energies are from the valence-band top, and states are counted down to −17 eV. A shell may have gaps between its marks, so its centre is a mean and needn't be a level. Weight in a distant band can pull a mark far out, and the centre too.", "The shares of the highest filled and the lowest empty state are means over any states that are degenerate with them. Those within 0.3 eV can differ, since a flatter band nearby can outweigh that state.", "These states are calculated without spin–orbit coupling, which would split Br 4p and Hg 5d.", "The remaining notes are on the crystal's structure and ground state.", "The gap of a halide in r²SCAN+rVV10 is typically 25 to 35% too narrow, by our tests."], "caution": "Some of these results are doubtful; see the notes after them.", "values": {"filled_shells": {"K 3p": {"electrons_per_atom": 6.0, "centre_eV": -12.61, "lower_mark_eV": -12.8, "upper_mark_eV": -12.4}, "Hg 5d": {"electrons_per_atom": 10.0, "centre_eV": -6.17, "lower_mark_eV": -6.3, "upper_mark_eV": -4.6}, "Br 4p": {"electrons_per_atom": 5.7, "centre_eV": -1.55, "lower_mark_eV": -3.3, "upper_mark_eV": -0.3}}, "shares_within_0.3_eV_of_the_valence_band_top_percent": {"Br 4p": 98, "Hg 5d": 1, "the rest": 2}, "shares_within_0.3_eV_of_the_conduction_band_bottom_percent": {"Br 4p": 34, "the rest": 66}, "shares_of_the_highest_filled_state_percent": {"Br 4p": 99, "the rest": 1}, "shares_of_the_lowest_empty_state_percent": {"Br 4p": 29, "the rest": 71}}, "structure": {"cell": {"a": 8.622, "c": 15.704}, "sites": [["K", "4a", 0, 0, 0.25], ["K", "8h", 0.1502, 0.6502, 0], ["Hg", "4b", 0, 0.5, 0.25], ["Br", "4c", 0, 0, 0], ["Br", "16l", 0.1649, 0.6649, 0.3564]], "relaxed_in": "r²SCAN+rVV10", "starting_structure": "a calculated one from the Alexandria database"}, "ground_state": {"method": "r²SCAN+rVV10", "program": "our DFT code", "energy_above_hull_meV_per_atom": 41, "magnetic_order": "none"}, "notes_on_the_results": {"notes": ["The highest energy at which K 3p holds most of the states is −12.01 eV, and the next band begins 5.65 eV above that.", "The rest of the states lies in shells that aren't named, such as most elements' outer s, or in no orbital, as between the atoms. At the conduction-band bottom it is so large that the named shells are a poor description. Most metals' empty p shells aren't projected on, so their neighbours' counts and shares take in part of that weight."]}, "run_times": {"this_property": ["Our DFT code, r²SCAN+rVV10 single point with density of states (18 atoms, 4×4×4 k-mesh, 8×8×8 k-mesh for the density of states): 40 s on 16 vCPUs (Intel Xeon)."]}}